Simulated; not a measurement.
{"material": "amorphous SiO₂/largely crystalline HfO₂ with an oxide layer of 50% Ge and 50% Zr", "family": "dipole layers between amorphous silica and largely crystalline hafnia", "design": {"dopant": "Ge", "codopant": "Zr", "share": 50}, "added_cations_1e14_per_cm2": {"Ge": 3.63, "Zr": 3.63}, "method": "Learned potentials made this structure. NEP89 quenched the two films, and PET-MAD relaxed them, and then, with every mass set to 25 u, melted the middle of the stack at 5000 K, held it at 3200 K for 4.5 ps, cooled it to 1400 K in 9 ps and then to 100 K, and relaxed it. r²SCAN at 500 eV (PAW, Γ point, dipole correction) then relaxed it for up to 12 steps, towards 0.12 eV/Å. Atoms tagged 0 stayed where the potentials put them, and those tagged 2 moved as one body. The undoped stacks' and crystalline oxides' values were calculated beforehand in the DFT code, with the same PAW files. A threshold shift is the vacuum step of a blank, which is the same stack with a layer of HfO₂, less this stack's.", "check_against_measurements": "This method missed its check: for six elements, differences between mean shifts were 0.32 V off, where 0.25 was allowed and predicting no change gives 0.44. That supports a large change's direction, and not its size. The other quantities are unchecked. No measured shift was compared for Ge. No measured shift was compared for Zr.", "limits": "There is no silicon channel, gate metal or fixed charge, and the layer was put at the interface by hand. The potentials have no explicit long-range electrostatics. PET-MAD's energies favour large dipoles more than r²SCAN's do, so it probably exaggerates differences between layers. The slab's free faces can set its gap. The melt's height is fixed by an assumed volume for each oxide, which the added thickness mostly repeats.", "note": "This is one small glass. Its step scatters from glass to glass by 0.6 to 1.2 V, depending on the layer, so only the mean of many is a prediction. A state's shares are as the DFT code divides it among the atoms, and another division would give other shares.", "zero_of_the_shifts": "The blank only adds HfO₂ to HfO₂, which should shift nothing, yet its vacuum step lies 0.26 ± 0.05 V from that of the stack with no layer, for an unknown cause. So the zero of these shifts is unsure by about that much, and those from the blank were mostly more negative than the measured ones. This layer's mean shift is negative from the blank and positive from the stack with no layer, so the calculation doesn't show which way it moves a threshold.", "threshold_shift_of_all_cells_V": {"mean": -0.046, "standard_error": 0.062, "cells": 127, "mean_from_the_stack_with_no_layer": 0.218}, "r2SCAN": {"vacuum_step_hafnia_less_silica_eV": -1.248, "slab_gap_eV": 3.674, "highest_filled_state_shares": {"O": 0.95, "Si": 0.0, "Hf": 0.05, "Zr": 0.0, "Ge": 0.0}, "lowest_empty_state_shares": {"O": 0.5, "Si": 0.02, "Hf": 0.07, "Zr": 0.11, "Ge": 0.3}, "threshold_shift_V": -0.593, "largest_force_left_eV_per_angstrom": 0.054, "dopants": {"Ge": {"effective_coordination_number": 3.96, "oxygen_bond_angstrom": 1.768, "share_of_its_oxygens_on_Si": 0.21, "share_of_its_oxygens_on_Hf": 0.43}, "Zr": {"effective_coordination_number": 5.88, "oxygen_bond_angstrom": 2.132, "share_of_its_oxygens_on_Si": 0.0, "share_of_its_oxygens_on_Hf": 0.76}}, "Si_O_Si_bridges": 45, "oxygens_on_one_Si": 6, "O_O_bonds": 0}, "structure_from_the_learned_potentials": {"cell_angstrom": [10.5, 10.5, 29.0], "elements": "O Si O Si O O Si Si O Si O Si O O O O Si O O O O Si Si O O O Si O O O O O Si O O O O Si O O O O Si O O Si Si Si O O O Si O O Si O O O O O O Si Si O O O O O Si Si Si Si O Hf O O Hf O O O Hf Hf O O O Hf O Hf O Hf O O Hf O O O O Hf O O O O O Hf Hf O O Hf Hf O O Hf Hf O Hf O O Hf O O O O O O O O Hf O Hf O Hf O O O O O O Hf O O O Hf Hf Hf O O O O Zr O O O Zr Ge O O Zr O O Zr O O O O Ge Ge Ge O", "tags": "001110000111110001010111100110010101011101101011111100110110000000000011112222222112121111212222121111112121222222222121111222211122121211112111111111111111111111111111", "positions_angstrom": [[10.264, 2.8, 5.338], [2.263, 7.018, 6.882], [5.606, 5.175, 12.216], [6.328, 9.301, 12.107], [2.566, 7.158, 11.261], [3.798, 2.827, 8.127], [10.419, 5.594, 7.378], [8.931, 3.667, 5.847], [3.517, 6.931, 5.879], [5.758, 6.258, 11.029], [3.95, 0.856, 9.704], [3.902, 2.457, 9.713], [9.029, 4.67, 11.817], [4.064, 8.795, 9.755], [2.628, 7.058, 8.463], [5.298, 7.05, 7.703], [6.586, 6.3, 8.295], [7.871, 9.826, 12.282], [7.691, 7.498, 8.36], [9.068, 6.981, 10.554], [1.378, 5.684, 6.699], [9.09, 0.412, 12.16], [3.356, 7.356, 9.863], [9.246, 2.739, 9.928], [10.074, 0.416, 10.814], [4.754, 1.205, 6.186], [3.985, 2.627, 6.523], [5.933, 10.223, 10.843], [1.293, 0.589, 17.865], [5.816, 10.239, 8.157], [1.142, 0.468, 5.968], [3.926, 6.58, 17.771], [9.658, 3.0, 8.408], [8.818, 3.183, 14.792], [2.437, 2.69, 5.974], [3.399, 3.59, 12.711], [10.167, 6.987, 8.154], [9.316, 6.263, 11.958], [5.051, 2.996, 10.8], [5.403, 9.664, 13.424], [7.506, 3.908, 5.06], [0.803, 8.747, 10.697], [4.96, 10.118, 9.586], [3.308, 9.922, 7.278], [0.602, 3.282, 12.008], [5.055, 7.336, 6.116], [0.114, 9.82, 9.726], [9.063, 7.652, 9.106], [6.739, 5.742, 9.83], [8.705, 2.004, 12.25], [9.226, 9.238, 9.165], [5.012, 3.665, 12.333], [1.452, 8.335, 6.374], [1.031, 9.946, 8.375], [1.336, 7.9, 11.968], [2.489, 2.918, 10.344], [5.306, 8.948, 5.892], [0.281, 6.757, 12.462], [4.427, 6.202, 10.121], [5.923, 6.235, 5.25], [10.247, 4.506, 8.56], [1.723, 9.815, 6.953], [6.281, 4.722, 5.822], [6.855, 5.044, 7.311], [4.933, 3.802, 5.894], [8.547, 2.899, 7.23], [9.44, 5.187, 6.157], [0.447, 2.175, 7.823], [0.943, 2.064, 6.253], [4.836, 10.209, 6.851], [2.155, 2.819, 11.923], [9.55, 3.173, 11.479], [4.249, 7.413, 14.694], [1.383, 0.198, 13.838], [0.616, 6.312, 23.876], [0.61, 8.754, 23.938], [9.365, 2.366, 23.515], [2.361, 6.361, 21.917], [4.111, 6.311, 23.874], [2.362, 1.114, 21.933], [2.361, 7.607, 23.506], [5.894, 6.521, 19.76], [6.223, 10.449, 18.41], [9.362, 9.086, 22.124], [0.62, 7.557, 19.751], [5.864, 2.366, 23.515], [9.291, 10.285, 18.257], [9.435, 1.158, 19.752], [6.148, 7.892, 18.15], [2.611, 6.93, 19.697], [5.859, 6.365, 21.917], [0.543, 2.323, 20.043], [0.615, 4.949, 22.399], [2.362, 3.832, 22.118], [7.613, 8.754, 23.939], [0.613, 3.511, 23.934], [7.123, 7.822, 15.574], [9.362, 7.61, 23.508], [7.726, 10.414, 20.341], [3.79, 0.696, 17.928], [7.539, 5.138, 20.173], [9.519, 6.208, 15.288], [4.424, 7.919, 20.081], [9.335, 6.46, 19.851], [4.112, 10.201, 22.415], [0.599, 10.315, 20.262], [9.365, 6.362, 21.921], [0.608, 3.861, 18.741], [7.614, 10.202, 22.418], [5.864, 3.837, 22.12], [7.614, 1.069, 23.892], [2.363, 2.364, 23.516], [0.612, 10.201, 22.416], [9.366, 3.832, 22.116], [7.616, 4.948, 22.397], [0.616, 1.067, 23.892], [4.111, 8.752, 23.936], [0.548, 9.122, 18.296], [4.114, 1.066, 23.891], [9.531, 2.579, 17.727], [4.095, 5.3, 20.149], [6.022, 5.304, 17.943], [7.786, 2.38, 19.717], [5.864, 9.09, 22.128], [7.616, 3.511, 23.93], [5.863, 1.118, 21.933], [5.862, 7.608, 23.506], [3.72, 3.366, 16.421], [7.736, 9.072, 18.718], [7.668, 7.694, 20.164], [4.112, 4.948, 22.399], [2.362, 9.087, 22.125], [5.415, 3.021, 18.985], [9.364, 1.113, 21.934], [9.276, 7.691, 18.055], [7.611, 6.314, 23.87], [2.177, 1.309, 12.499], [2.246, 1.004, 19.649], [0.325, 5.018, 20.341], [6.766, 5.314, 15.045], [4.112, 3.509, 23.932], [0.066, 6.312, 16.881], [4.476, 9.301, 18.452], [5.97, 1.312, 19.841], [0.847, 1.712, 15.393], [2.524, 8.908, 18.849], [1.844, 5.478, 18.315], [4.812, 9.056, 16.435], [7.434, 3.817, 18.322], [5.964, 3.024, 13.563], [1.803, 8.868, 13.174], [0.599, 4.214, 16.497], [2.741, 1.64, 16.61], [10.077, 2.845, 15.994], [8.186, 6.815, 12.983], [2.493, 2.87, 18.633], [5.386, 6.958, 16.343], [3.122, 0.044, 15.049], [4.166, 0.212, 20.275], [3.961, 4.394, 18.125], [9.331, 5.132, 18.232], [9.987, 0.063, 13.447], [1.005, 8.011, 16.715], [6.096, 7.74, 11.641], [4.302, 9.171, 14.728], [7.963, 6.625, 14.68], [7.04, 3.539, 14.901], [6.832, 3.02, 16.545]]}, "structure_after_r2SCAN": {"cell_angstrom": [10.5, 10.5, 29.0], "elements": "O Si O Si O O Si Si O Si O Si O O O O Si O O O O Si Si O O O Si O O O O O Si O O O O Si O O O O Si O O Si Si Si O O O Si O O Si O O O O O O Si Si O O O O O Si Si Si Si O Hf O O Hf O O O Hf Hf O O O Hf O Hf O Hf O O Hf O O O O Hf O O O O O Hf Hf O O Hf Hf O O Hf Hf O Hf O O Hf O O O O O O O O Hf O Hf O Hf O O O O O O Hf O O O Hf Hf Hf O O O O Zr O O O Zr Ge O O Zr O O Zr O O O O Ge Ge Ge O", "tags": "001110000111110001010111100110010101011101101011111100110110000000000011112222222112121111212222121111112121222222222121111222211122121211112111111111111111111111111111", "positions_angstrom": [[10.264, 2.8, 5.338], [2.263, 7.018, 6.882], [5.602, 5.07, 12.166], [6.428, 9.17, 12.017], [2.653, 7.007, 11.21], [3.798, 2.827, 8.127], [10.419, 5.594, 7.378], [8.931, 3.667, 5.847], [3.517, 6.931, 5.879], [5.795, 6.142, 10.978], [3.949, 0.799, 9.701], [3.896, 2.4, 9.683], [9.034, 4.518, 11.788], [4.106, 8.74, 9.763], [2.628, 7.058, 8.463], [5.298, 7.05, 7.703], [6.586, 6.3, 8.295], [7.983, 9.647, 12.164], [7.691, 7.498, 8.36], [9.066, 6.867, 10.507], [1.378, 5.684, 6.699], [9.16, 0.27, 12.132], [3.429, 7.285, 9.824], [9.291, 2.641, 9.912], [10.227, 0.32, 10.852], [4.754, 1.205, 6.186], [3.985, 2.627, 6.523], [5.988, 10.152, 10.816], [1.474, 0.19, 17.581], [5.816, 10.239, 8.157], [1.142, 0.468, 5.968], [4.085, 6.165, 17.481], [9.658, 3.0, 8.408], [8.976, 2.95, 14.564], [2.437, 2.69, 5.974], [3.436, 3.434, 12.68], [10.167, 6.987, 8.154], [9.345, 6.107, 11.873], [5.069, 2.934, 10.722], [5.558, 9.498, 13.366], [7.506, 3.908, 5.06], [0.841, 8.569, 10.615], [4.98, 10.079, 9.585], [3.308, 9.922, 7.278], [0.62, 3.11, 12.037], [5.055, 7.336, 6.116], [0.167, 9.73, 9.729], [9.062, 7.624, 9.11], [6.795, 5.656, 9.794], [8.71, 1.839, 12.189], [9.237, 9.206, 9.22], [5.037, 3.546, 12.26], [1.452, 8.335, 6.374], [1.031, 9.946, 8.375], [1.374, 7.689, 11.867], [2.484, 2.858, 10.316], [5.306, 8.948, 5.892], [0.345, 6.519, 12.318], [4.494, 6.111, 10.021], [5.923, 6.235, 5.25], [10.247, 4.506, 8.56], [1.723, 9.815, 6.953], [6.281, 4.722, 5.822], [6.855, 5.044, 7.311], [4.933, 3.802, 5.894], [8.547, 2.899, 7.23], [9.44, 5.187, 6.157], [0.447, 2.175, 7.823], [0.943, 2.064, 6.253], [4.836, 10.209, 6.851], [2.183, 2.677, 11.89], [9.58, 3.024, 11.473], [4.42, 7.123, 14.414], [1.461, -0.023, 13.675], [0.807, 5.877, 23.568], [0.802, 8.319, 23.63], [9.557, 1.931, 23.207], [2.553, 5.926, 21.61], [4.302, 5.876, 23.567], [2.554, 0.679, 21.626], [2.553, 7.172, 23.199], [6.074, 6.126, 19.489], [6.406, 10.068, 18.095], [9.553, 8.651, 21.817], [0.797, 7.146, 19.439], [6.056, 1.931, 23.208], [9.468, 9.888, 17.934], [9.618, 0.731, 19.449], [6.25, 7.514, 17.912], [2.784, 6.518, 19.425], [6.05, 5.93, 21.609], [0.722, 1.91, 19.745], [0.806, 4.514, 22.092], [2.554, 3.397, 21.81], [7.805, 8.319, 23.632], [0.804, 3.076, 23.626], [7.335, 7.542, 15.562], [9.554, 7.175, 23.2], [7.916, 9.976, 20.019], [3.957, 0.334, 17.691], [7.729, 4.723, 19.887], [9.688, 5.829, 15.055], [4.577, 7.494, 19.831], [9.523, 6.07, 19.55], [4.304, 9.766, 22.108], [0.776, 9.901, 19.954], [9.557, 5.927, 21.613], [0.793, 3.462, 18.458], [7.805, 9.767, 22.11], [6.056, 3.402, 21.813], [7.805, 0.634, 23.585], [2.555, 1.929, 23.208], [0.804, 9.766, 22.109], [9.558, 3.397, 21.808], [7.808, 4.513, 22.089], [0.808, 0.632, 23.584], [4.302, 8.317, 23.628], [0.734, 8.733, 17.982], [4.305, 0.631, 23.583], [9.694, 2.21, 17.453], [4.279, 4.881, 19.866], [6.206, 4.93, 17.696], [7.973, 1.96, 19.434], [6.055, 8.655, 21.82], [7.808, 3.076, 23.623], [6.055, 0.683, 21.626], [6.053, 7.173, 23.199], [3.938, 3.005, 16.147], [7.908, 8.662, 18.354], [7.856, 7.288, 19.824], [4.304, 4.513, 22.091], [2.553, 8.652, 21.817], [5.616, 2.626, 18.713], [9.555, 0.678, 21.627], [9.487, 7.298, 17.749], [7.802, 5.879, 23.563], [2.251, 1.134, 12.368], [2.422, 0.604, 19.359], [0.513, 4.612, 20.045], [6.922, 5.058, 14.867], [4.304, 3.074, 23.624], [0.302, 5.926, 16.612], [4.631, 8.927, 18.234], [6.168, 0.906, 19.539], [1.019, 1.417, 15.197], [2.692, 8.503, 18.579], [2.037, 5.074, 18.041], [4.897, 8.689, 16.227], [7.622, 3.435, 18.085], [6.045, 2.847, 13.396], [1.813, 8.625, 13.094], [0.791, 3.852, 16.227], [2.93, 1.302, 16.371], [10.22, 2.526, 15.745], [8.256, 6.717, 12.907], [2.675, 2.482, 18.346], [5.514, 6.607, 16.096], [3.228, -0.256, 14.842], [4.363, -0.208, 19.989], [4.164, 3.994, 17.86], [9.522, 4.749, 17.948], [10.028, -0.079, 13.436], [1.225, 7.629, 16.411], [6.152, 7.627, 11.549], [4.397, 8.877, 14.543], [8.134, 6.38, 14.587], [7.191, 3.282, 14.693], [7.009, 2.681, 16.297]]}, "run_times": ["melt and quench of 2 cells with the learned potential PET-MAD, 64 runs (168 atoms): 2,109 to 6,136 s each on 4 vCPUs (AMD EPYC, Intel Xeon).", "r²SCAN relaxation, 128 runs (168 atoms): 109 to 1,569 s each on 16 vCPUs (AMD EPYC, Intel Xeon).", "HSE06 single point, 4 runs (168 atoms): 424 to 1,477 s each on 16 vCPUs (AMD EPYC, Intel Xeon)."]}